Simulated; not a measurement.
{"formula": "WPt3Zn2", "space_group": "P4/mmm", "property": "plasma frequency and Fermi velocity", "method": {"name": "r²SCAN", "program": "The DFT code and BoltzTraP2 26.3.1", "known_error": "In our tests on 28 metals, its plasma frequencies missed the measured ones by 13% in the median and were mostly too high, most of all in the magnets Fe and FeSn, at 1.7 and 2.6 times the measured."}, "notes": ["BoltzTraP2 interpolated the bands from 546 irreducible k-points. The sums over the Fermi surface are at 300 K, without spin–orbit coupling. The plasma frequency is Drude's, unscreened. All electrons are taken to have one mean free path λ, which isn't calculated. Correlations that make electrons heavier are left out."], "values": {"plasma_frequency_eV": 5.96, "rms_fermi_velocity_1e5_m_per_s": 7.06, "resistivity_times_mean_free_path_1e-16_ohm_m2": 10.9, "lowest_plasma_frequency_eV": 5.67, "highest_plasma_frequency_eV": 6.09, "resistivity_times_mean_free_path_along_best_axis_1e-16_ohm_m2": 10.6, "resistivity_times_mean_free_path_along_worst_axis_1e-16_ohm_m2": 11.4}, "structure": {"cell": {"a": 2.789, "c": 11.241}, "sites": [["W", "1a", 0, 0, 0], ["Pt", "1d", 0.5, 0.5, 0.5], ["Pt", "2h", 0.5, 0.5, 0.1717], ["Zn", "2g", 0, 0, 0.34]], "relaxed_in": "r²SCAN", "starting_structure": "a calculated one from the Alexandria database"}, "ground_state": {"method": "r²SCAN", "program": "dft", "energy_above_hull_meV_per_atom": 26, "magnetic_order": "none"}, "notes_on_the_results": {"notes": ["The plasma frequency is 6.09 eV in the ab plane and 5.67 along c, with a root mean square of 5.96. On their own k-mesh, these sums have 0.40 states per eV and atom at the Fermi level.", "The resistivity times λ is 10.6 × 10⁻¹⁶ Ω m² in the ab plane and 11.4 along c, with a harmonic mean of 10.9."]}, "run_times": {"this_property": ["r²SCAN single point with band energies, 4 runs (6 atoms, 484 k-points): from 11 s (bands at 98 k-points) to 23 s (bands at 320 k-points) on 4 vCPUs (AMD EPYC), summing to 68 s.", "r²SCAN single point with band energies (6 atoms, 484 k-points, bands at 546 k-points): 8 s on 16 vCPUs (AMD EPYC).", "BoltzTraP2, band interpolation and Boltzmann transport, 3 runs (6 atoms): from 14 s (7 bands, 98 irreducible k-points) to 14 s (8 bands, 546 irreducible k-points) on 4 vCPUs (Intel Xeon), summing to 42 s.", "Together these used 9.5 vCPU-minutes."]}}